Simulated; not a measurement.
{"formula": "La12Rh2Ir5", "space_group": "C2/m", "property": "relaxed structure and formation energy", "method": {"name": "r²SCAN", "program": "our DFT code", "known_error": "On alloys and other crystals with few anions or none in our tests, it missed measured formation enthalpies by 0.05 eV per atom and volumes by 1.5% on average. Its competing phases and elements may have used any of our builds. Put on one zero, their energies agreed within 0.13 meV per atom in nine of ten, but about one magnetic run in fifty ended in another state."}, "notes": ["A learned potential took the relaxation's first steps, and DFT finished it. No distortion of lower symmetry was looked for, except any that an order of spins or orbitals brings, so the crystal may be unstable against one.", "The values with spin–orbit coupling rest on a further run, with no atom moved. All the others leave it out. In our tests on six compounds, our DFT code and VASP differed by 0.01 eV per atom on average in the coupling's effect on the formation energy.", "The hull is built from a list of measured and predicted phases of these elements, in the same method. Most of those were relaxed by a learned potential and then loosely by DFT, which in a few left the potential's cell as it was.", "In our tests the cohesive energies of 22 transition metals missed by 0.4 eV per atom on average, and a compound carries its elements' errors in proportion.", "The states at the Fermi level are averaged over about 0.1 eV.", "A label such as La1 counts that element's sites, in the structure's order.", "The formation energy is relative to double hcp La, fcc Rh and fcc Ir.", "Our list of phases has no other structure of this formula, so none was compared."], "values": {"formation_energy_eV_per_atom": -0.644, "energy_above_hull_meV_per_atom": 67, "cohesive_energy_eV_per_atom": 5.57, "band_gap_eV": 0.0, "states_at_fermi_level_per_eV_per_atom": 0.78, "unenhanced_sommerfeld_coefficient_mJ_per_K2_per_mol_of_atoms": 1.84, "density_g_per_cm3": 8.09, "volume_Å3_per_atom": 30.61, "magnetic_order": "none", "formation_energy_with_spin_orbit_eV_per_atom": -0.622, "band_gap_with_spin_orbit_eV": 0.0, "states_at_fermi_level_with_spin_orbit_per_eV_per_atom": 0.79, "dimensions_of_bonding": 3, "is_polar": false, "nearest_neighbours_Å": {"La–Ir": 2.79, "La–Rh": 2.83}, "neighbours": {"La1": "2 Rh at 2.89 Å, 2 Ir at 3.13 and 3.29 Å and 8 La at 3.73 to 4.07 Å", "La2": "2 Ir at 2.93 and 3.41 Å, 2 Rh at 2.98 Å and 9 La at 3.86 to 4.07 Å", "La3": "3 Ir (1 at 2.80, 1 at 2.82 and 1 at 3.14 Å) and 8 La at 3.70 to 4.10 Å", "La4": "3 Ir (1 at 2.79, 1 at 2.88 and 1 at 2.96 Å), 1 Rh at 2.83 Å and 9 La at 3.70 to 4.10 Å", "Rh": "6 La (2 at 2.83, 2 at 2.89 and 2 at 2.98 Å) and 1 Rh at 3.29 Å", "Ir1": "6 La (4 at 2.80 and 2 at 3.13 Å) [octahedron, uneven bonds, angles 84 to 96°]", "Ir2": "6 La (5 at 2.79 to 2.93 and 1 at 3.29 Å) [octahedron, uneven bonds, angles 75 to 115°]", "Ir3": "7 La at 2.82 to 3.41 Å"}, "lowest_mixture_of_other_formulas": [{"formula": "La2Ir", "space_group": "Pnma", "share_of_atoms": 0.789, "formation_energy_eV_per_atom": -0.685, "structure_is_from": "Alexandria"}, {"formula": "LaRh", "space_group": "P6_3/mmc", "share_of_atoms": 0.21, "formation_energy_eV_per_atom": -0.812, "structure_is_from": "Alexandria"}], "energy_above_that_mixture_meV_per_atom": 67}, "structure": {"cell": {"a": 15.443, "b": 7.838, "c": 10.077, "beta": 107.48}, "sites": [["La", "4i", 0.0751, 0, 0.8256], ["La", "4i", 0.4771, 0, 0.1782], ["La", "8j", 0.1337, 0.2476, 0.5183], ["La", "8j", 0.1862, 0.2577, 0.1428], ["Rh", "4g", 0, 0.2101, 0], ["Ir", "2c", 0, 0, 0.5], ["Ir", "4i", 0.2795, 0, 0.0511], ["Ir", "4i", 0.3002, 0, 0.6262]], "relaxed_in": "r²SCAN", "before_relaxation": {"source": "a calculated one from the Alexandria database", "space_group": "C2/m", "cell": {"a": 15.431, "b": 7.909, "c": 10.117, "beta": 107.64}, "sites": [["La", "4i", 0.0759, 0, 0.8247], ["La", "4i", 0.474, 0, 0.1759], ["La", "8j", 0.1326, 0.2476, 0.515], ["La", "8j", 0.187, 0.257, 0.146], ["Rh", "4g", 0, 0.2136, 0], ["Ir", "2c", 0, 0, 0.5], ["Ir", "4i", 0.2762, 0, 0.0407], ["Ir", "4i", 0.297, 0, 0.6234]]}}, "notes_on_the_results": {"notes": ["No lower state came from starting with parallel or opposed spins."]}, "run_times": {"relaxation_and_ground_state": ["The learned potential PET-MAD, first guess at the structure, which DFT may not use (19 atoms): 10 s on 4 vCPUs (Intel Xeon).", "Our DFT code, r²SCAN single point (19 atoms, 18 k-points, spin-polarised): 2.2 min on 4 vCPUs (Intel Xeon).", "Our DFT code, r²SCAN single point, 13 runs (19 atoms): from 16 s (72 k-points, light settings) to 3.9 min (72 k-points, spin-polarised, light settings) on 16 vCPUs (Intel Xeon), summing to 16 min.", "Our DFT code, r²SCAN relaxation (19 atoms, 72 k-points, 8 steps): 69 s on 16 vCPUs (Intel Xeon).", "Our DFT code, r²SCAN single point with band energies (19 atoms, 96 k-points, bands at 158 k-points): 2.2 min on 16 vCPUs (Intel Xeon).", "Our DFT code, r²SCAN single point with density of states (19 atoms, 36 k-points, 288-point k-mesh for the density of states): 37 s on 16 vCPUs (Intel Xeon).", "Our DFT code, r²SCAN+SOC single point with density of states (19 atoms, 36 k-points, 288-point k-mesh for the density of states): 3.5 min on 16 vCPUs (Intel Xeon).", "Together these used 6.4 vCPU-hours."]}}